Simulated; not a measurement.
{"series": "dissociative adsorption, as the reaction changes (crystal: AlN; face: (10-10); cover of the other sites: none; at two top atoms that face each other across a trough (bare Al and bare N))", "what_changes": "the reaction", "about": "These values are gathered from the members' own records, and the series may have further members that aren't given here. A pair of members is compared in the methods that have both. The methods disagree on it if two put it in opposite orders, each by more than any stated margin, and it's otherwise too close to tell if one is within that margin. Signs are counted likewise. A percentage is null where the mean size is within the margin. Agreement between methods doesn't show that they're right.", "quantities": [{"quantity": "the barrier from the lowest earlier minimum on the surface to the saddle, in eV"}, {"quantity": "the largest rise on the whole way from the reactants to the products, any desorption included, in eV"}, {"quantity": "the saddle's energy from the gas, in eV", "methods_and_checks": ["Plane-wave PAW DFT on slabs in the DFT code, with no zero-point terms. A learned potential proposed the structures, r²SCAN+rVV10 converged them, and any other method is a single point on those. This sort of step missed our check against measurements. Against 3 measured activation energies of hydrides' and HCl's sticking on Si(001) and Ge(001), with zero-point terms added and the lowest of our mechanisms for each, r²SCAN+rVV10 was off by 0.33 eV on average (98% of their mean size), and too low in each. On the same structures the error was 0.26 eV (77%) in HSE06-D3(BJ), 0.21 eV (62%) in rev-vdW-DF2, 0.19 eV (57%) in RPBE. An apparent activation energy of sticking is only a rough measure of the saddle's energy from the gas. RPBE has no dispersion term, so can put a state that dispersion binds, as it does a large adsorbed molecule, far too high. The methods' agreement is therefore also counted without it."], "members": [{"member": "Al(CH₃)₃(g) → Al(CH₃)₂* + CH₃*", "note": "Its own record lists a doubt. Its saddle is very loose, or another motion's.", "r²SCAN+rVV10": -2.63, "HSE06-D3(BJ)": -2.84, "rev-vdW-DF2": -2.31, "RPBE": -1.23, "ωB97M-V": -2.67}, {"member": "Ga(CH₃)₃(g) → Ga(CH₃)₂* + CH₃*", "note": "Its own record lists a doubt. Its path starts with one bond already parted, for which no saddle was located. Its saddle is very loose, or another motion's.", "r²SCAN+rVV10": -2.04, "HSE06-D3(BJ)": -2.23, "rev-vdW-DF2": -1.78, "RPBE": -0.7, "ωB97M-V": -2.1}, {"member": "Ga(C₂H₅)₃(g) → Ga(C₂H₅)₂* + C₂H₅*", "note": "Its own record lists a doubt. In its lowest product a fragment is also bonded to a further atom of the surface, and other members may have missed such a form. Its saddle is very loose, or another motion's.", "r²SCAN+rVV10": -2.4, "HSE06-D3(BJ)": -2.7, "rev-vdW-DF2": -2.02, "RPBE": -0.38, "ωB97M-V": -2.46}, {"member": "GaCl₃(g) → GaCl₂* + Cl*", "note": "Its own record lists a doubt.", "r²SCAN+rVV10": -3.73, "HSE06-D3(BJ)": -4.02, "rev-vdW-DF2": -3.39, "RPBE": -2.33, "ωB97M-V": -3.82}, {"member": "GeH₄(g) → GeH₃* + H*", "r²SCAN+rVV10": -0.2, "HSE06-D3(BJ)": -0.33, "rev-vdW-DF2": -0.19, "RPBE": 0.33, "ωB97M-V": -0.02}, {"member": "H₂O(g) → OH* + H*", "note": "A path with no barrier was found."}, {"member": "In(CH₃)₃(g) → In(CH₃)₂* + CH₃*", "note": "A path with no barrier was found."}, {"member": "Mg(C₅H₅)₂(g) → MgC₅H₅* + C₅H₅*", "note": "Only a part of the step has a saddle."}, {"member": "NH₃(g) → NH₂* + H*", "r²SCAN+rVV10": -1.81, "HSE06-D3(BJ)": -1.8, "rev-vdW-DF2": -1.68, "RPBE": -1.21, "ωB97M-V": -1.65}, {"member": "SiH₄(g) → SiH₃* + H*", "r²SCAN+rVV10": 0.02, "HSE06-D3(BJ)": -0.1, "rev-vdW-DF2": 0.04, "RPBE": 0.51, "ωB97M-V": 0.26}], "agreement": {"margin": 0.03, "all methods but RPBE": {"on_each_member's_sign": {"agree": 5, "disagree": 1, "too_close_to_tell": 1}, "on_each_pair's_order": {"agree": 21, "disagree": 0}}, "all methods": {"on_each_member's_sign": {"agree": 5, "disagree": 2}, "on_each_pair's_order": {"agree": 17, "disagree": 3, "too_close_to_tell": 1}}, "HSE06-D3(BJ) against r²SCAN+rVV10": {"on_each_member's_sign": {"agree": 6, "disagree": 0, "too_close_to_tell": 1}, "on_each_pair's_order": {"agree": 21, "disagree": 0}, "mean_difference": -0.176, "mean_absolute_difference_as_percent_of_the_mean_size": 9.7, "mean_absolute_difference_in_changes_between_members_as_percent_of_their_mean_size": 8.1}, "rev-vdW-DF2 against r²SCAN+rVV10": {"on_each_member's_sign": {"agree": 6, "disagree": 0, "too_close_to_tell": 1}, "on_each_pair's_order": {"agree": 21, "disagree": 0}, "mean_difference": 0.209, "mean_absolute_difference_as_percent_of_the_mean_size": 11.4, "mean_absolute_difference_in_changes_between_members_as_percent_of_their_mean_size": 11.6}, "ωB97M-V against r²SCAN+rVV10": {"on_each_member's_sign": {"agree": 5, "disagree": 0, "too_close_to_tell": 2}, "on_each_pair's_order": {"agree": 21, "disagree": 0}, "mean_difference": 0.0471, "mean_absolute_difference_as_percent_of_the_mean_size": 6.5, "mean_absolute_difference_in_changes_between_members_as_percent_of_their_mean_size": 10.1}, "RPBE against r²SCAN+rVV10": {"on_each_member's_sign": {"agree": 5, "disagree": 1, "too_close_to_tell": 1}, "on_each_pair's_order": {"agree": 17, "disagree": 3, "too_close_to_tell": 1}, "mean_difference": 1.11, "mean_absolute_difference_as_percent_of_the_mean_size": 60.6, "mean_absolute_difference_in_changes_between_members_as_percent_of_their_mean_size": 42.7}}}, {"quantity": "the adsorption energy, in eV", "methods_and_checks": ["Plane-wave PAW DFT on slabs in the DFT code, with no zero-point terms. A learned potential proposed the structures, r²SCAN+rVV10 converged them, and any other method is a single point on those. This sort of step missed our check against measurements. Against 3 measured activation energies of hydrides' and HCl's sticking on Si(001) and Ge(001), with zero-point terms added and the lowest of our mechanisms for each, r²SCAN+rVV10 was off by 0.33 eV on average (98% of their mean size), and too low in each. On the same structures the error was 0.26 eV (77%) in HSE06-D3(BJ), 0.21 eV (62%) in rev-vdW-DF2, 0.19 eV (57%) in RPBE. An apparent activation energy of sticking is only a rough measure of the saddle's energy from the gas. RPBE has no dispersion term, so can put a state that dispersion binds, as it does a large adsorbed molecule, far too high. The methods' agreement is therefore also counted without it."], "members": [{"member": "Al(CH₃)₃(g) → Al(CH₃)₂* + CH₃*", "note": "Its own record lists a doubt.", "r²SCAN+rVV10": -3.02, "HSE06-D3(BJ)": -3.25, "rev-vdW-DF2": -2.71, "RPBE": -1.69, "ωB97M-V": -3.06}, {"member": "Ga(C₂H₅)₃(g) → Ga(C₂H₅)₂* + C₂H₅*", "note": "Its own record lists a doubt. In its lowest product a fragment is also bonded to a further atom of the surface, and other members may have missed such a form.", "r²SCAN+rVV10": -2.64, "HSE06-D3(BJ)": -2.91, "rev-vdW-DF2": -2.22, "RPBE": -0.52, "ωB97M-V": -2.72}, {"member": "GaCl₃(g) → GaCl₂* + Cl*", "note": "Its own record lists a doubt.", "r²SCAN+rVV10": -3.98, "HSE06-D3(BJ)": -4.26, "rev-vdW-DF2": -3.64, "RPBE": -2.44, "ωB97M-V": -4.01}, {"member": "GeH₄(g) → GeH₃* + H*", "r²SCAN+rVV10": -0.57, "HSE06-D3(BJ)": -0.69, "rev-vdW-DF2": -0.51, "RPBE": -0.07, "ωB97M-V": -0.57}, {"member": "In(CH₃)₃(g) → In(CH₃)₂* + CH₃*", "r²SCAN+rVV10": -2.35, "HSE06-D3(BJ)": -2.53, "rev-vdW-DF2": -1.98, "RPBE": -0.79, "ωB97M-V": -2.37}, {"member": "Mg(C₅H₅)₂(g) → MgC₅H₅* + C₅H₅*", "note": "Its own record lists a doubt. Its path starts with a bond already parted, so its barrier may be only a later part's. In its lowest product a fragment is also bonded to a further atom of the surface, and other members may have missed such a form.", "r²SCAN+rVV10": -3.51, "HSE06-D3(BJ)": -3.95, "rev-vdW-DF2": -3.23, "RPBE": -1.39, "ωB97M-V": -3.6}, {"member": "NH₃(g) → NH₂* + H*", "r²SCAN+rVV10": -1.95, "HSE06-D3(BJ)": -1.96, "rev-vdW-DF2": -1.82, "RPBE": -1.37, "ωB97M-V": -1.89}, {"member": "SiH₄(g) → SiH₃* + H*", "r²SCAN+rVV10": -0.55, "HSE06-D3(BJ)": -0.66, "rev-vdW-DF2": -0.48, "RPBE": -0.03, "ωB97M-V": -0.57}], "agreement": {"margin": 0.03, "all methods but RPBE": {"on_each_member's_sign": {"agree": 8, "disagree": 0}, "on_each_pair's_order": {"agree": 27, "disagree": 0, "too_close_to_tell": 1}}, "all methods": {"on_each_member's_sign": {"agree": 7, "disagree": 0, "too_close_to_tell": 1}, "on_each_pair's_order": {"agree": 22, "disagree": 4, "too_close_to_tell": 2}}, "HSE06-D3(BJ) against r²SCAN+rVV10": {"on_each_member's_sign": {"agree": 8, "disagree": 0}, "on_each_pair's_order": {"agree": 27, "disagree": 0, "too_close_to_tell": 1}, "mean_difference": -0.205, "mean_absolute_difference_as_percent_of_the_mean_size": 8.8, "mean_absolute_difference_in_changes_between_members_as_percent_of_their_mean_size": 10.3}, "rev-vdW-DF2 against r²SCAN+rVV10": {"on_each_member's_sign": {"agree": 8, "disagree": 0}, "on_each_pair's_order": {"agree": 27, "disagree": 0, "too_close_to_tell": 1}, "mean_difference": 0.247, "mean_absolute_difference_as_percent_of_the_mean_size": 10.7, "mean_absolute_difference_in_changes_between_members_as_percent_of_their_mean_size": 11.1}, "ωB97M-V against r²SCAN+rVV10": {"on_each_member's_sign": {"agree": 8, "disagree": 0}, "on_each_pair's_order": {"agree": 27, "disagree": 0, "too_close_to_tell": 1}, "mean_difference": -0.0275, "mean_absolute_difference_as_percent_of_the_mean_size": 1.8, "mean_absolute_difference_in_changes_between_members_as_percent_of_their_mean_size": 3.6}, "RPBE against r²SCAN+rVV10": {"on_each_member's_sign": {"agree": 7, "disagree": 0, "too_close_to_tell": 1}, "on_each_pair's_order": {"agree": 22, "disagree": 4, "too_close_to_tell": 2}, "mean_difference": 1.28, "mean_absolute_difference_as_percent_of_the_mean_size": 55.3, "mean_absolute_difference_in_changes_between_members_as_percent_of_their_mean_size": 53.3}}}, {"quantity": "the reaction energy, in eV", "methods_and_checks": ["Plane-wave PAW DFT on slabs in the DFT code, with no zero-point terms. A learned potential proposed the structures, r²SCAN+rVV10 converged them, and any other method is a single point on those. This sort of step missed our check against measurements. Against 3 measured activation energies of hydrides' and HCl's sticking on Si(001) and Ge(001), with zero-point terms added and the lowest of our mechanisms for each, r²SCAN+rVV10 was off by 0.33 eV on average (98% of their mean size), and too low in each. On the same structures the error was 0.26 eV (77%) in HSE06-D3(BJ), 0.21 eV (62%) in rev-vdW-DF2, 0.19 eV (57%) in RPBE. An apparent activation energy of sticking is only a rough measure of the saddle's energy from the gas. RPBE has no dispersion term, so can put a state that dispersion binds, as it does a large adsorbed molecule, far too high. The methods' agreement is therefore also counted without it."], "members": [{"member": "Al(CH₃)₃(g) → Al(CH₃)₂* + CH₃*", "note": "Its own record lists a doubt.", "r²SCAN+rVV10": -3.36, "HSE06-D3(BJ)": -3.62, "rev-vdW-DF2": -3.03, "RPBE": -2.01, "ωB97M-V": -3.4}, {"member": "Ga(CH₃)₃(g) → Ga(CH₃)₂* + CH₃*", "note": "Its own record lists a doubt.", "r²SCAN+rVV10": -2.55, "HSE06-D3(BJ)": -2.77, "rev-vdW-DF2": -2.22, "RPBE": -1.16, "ωB97M-V": -2.55}, {"member": "Ga(C₂H₅)₃(g) → Ga(C₂H₅)₂* + C₂H₅*", "note": "Its own record lists a doubt. In RPBE another of its products lies lower. In its lowest product a fragment is also bonded to a further atom of the surface, and other members may have missed such a form.", "r²SCAN+rVV10": -3.07, "HSE06-D3(BJ)": -3.43, "rev-vdW-DF2": -2.63, "RPBE": -0.82, "ωB97M-V": -3.19}, {"member": "GaCl₃(g) → GaCl₂* + Cl*", "note": "Its own record lists a doubt.", "r²SCAN+rVV10": -3.78, "HSE06-D3(BJ)": -4.07, "rev-vdW-DF2": -3.46, "RPBE": -2.36, "ωB97M-V": -3.87}, {"member": "GeH₄(g) → GeH₃* + H*", "r²SCAN+rVV10": -1.96, "HSE06-D3(BJ)": -2.17, "rev-vdW-DF2": -1.84, "RPBE": -1.37, "ωB97M-V": -1.93}, {"member": "H₂O(g) → OH* + H*", "r²SCAN+rVV10": -2.86, "HSE06-D3(BJ)": -2.79, "rev-vdW-DF2": -2.66, "RPBE": -2.28, "ωB97M-V": -2.82}, {"member": "In(CH₃)₃(g) → In(CH₃)₂* + CH₃*", "r²SCAN+rVV10": -2.55, "HSE06-D3(BJ)": -2.73, "rev-vdW-DF2": -2.2, "RPBE": -1.01, "ωB97M-V": -2.6}, {"member": "Mg(C₅H₅)₂(g) → MgC₅H₅* + C₅H₅*", "note": "Its value was withheld."}, {"member": "NH₃(g) → NH₂* + H*", "r²SCAN+rVV10": -2.08, "HSE06-D3(BJ)": -2.1, "rev-vdW-DF2": -1.93, "RPBE": -1.51, "ωB97M-V": -2.06}, {"member": "SiH₄(g) → SiH₃* + H*", "r²SCAN+rVV10": -1.58, "HSE06-D3(BJ)": -1.82, "rev-vdW-DF2": -1.46, "RPBE": -1.03, "ωB97M-V": -1.54}], "agreement": {"margin": 0.03, "all methods but RPBE": {"on_each_member's_sign": {"agree": 9, "disagree": 0}, "on_each_pair's_order": {"agree": 32, "disagree": 2, "too_close_to_tell": 2}}, "all methods": {"on_each_member's_sign": {"agree": 9, "disagree": 0}, "on_each_pair's_order": {"agree": 21, "disagree": 13, "too_close_to_tell": 2}}, "HSE06-D3(BJ) against r²SCAN+rVV10": {"on_each_member's_sign": {"agree": 9, "disagree": 0}, "on_each_pair's_order": {"agree": 33, "disagree": 1, "too_close_to_tell": 2}, "mean_difference": -0.19, "mean_absolute_difference_as_percent_of_the_mean_size": 7.8, "mean_absolute_difference_in_changes_between_members_as_percent_of_their_mean_size": 17.8}, "rev-vdW-DF2 against r²SCAN+rVV10": {"on_each_member's_sign": {"agree": 9, "disagree": 0}, "on_each_pair's_order": {"agree": 34, "disagree": 0, "too_close_to_tell": 2}, "mean_difference": 0.262, "mean_absolute_difference_as_percent_of_the_mean_size": 9.9, "mean_absolute_difference_in_changes_between_members_as_percent_of_their_mean_size": 16.1}, "ωB97M-V against r²SCAN+rVV10": {"on_each_member's_sign": {"agree": 9, "disagree": 0}, "on_each_pair's_order": {"agree": 35, "disagree": 0, "too_close_to_tell": 1}, "mean_difference": -0.0189, "mean_absolute_difference_as_percent_of_the_mean_size": 1.8, "mean_absolute_difference_in_changes_between_members_as_percent_of_their_mean_size": 8.2}, "RPBE against r²SCAN+rVV10": {"on_each_member's_sign": {"agree": 9, "disagree": 0}, "on_each_pair's_order": {"agree": 23, "disagree": 11, "too_close_to_tell": 2}, "mean_difference": 1.14, "mean_absolute_difference_as_percent_of_the_mean_size": 43.0, "mean_absolute_difference_in_changes_between_members_as_percent_of_their_mean_size": 79.7}}}]}